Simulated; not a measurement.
{"formula": "Ca3(BO3)P", "space_group": "P6_3/mmc", "property": "Seebeck coefficient against doping and temperature", "of": {"carriers": "electrons"}, "method": {"name": "Boltzmann equation at a constant relaxation time, on r²SCAN's bands with spin–orbit coupling", "program": "The DFT code and BoltzTraP2 26.3.1", "known_error": "In our only tests with gaps over 1 eV in r²SCAN, on three oxides and TiCoSb, whose gaps reach 2.2 eV, it fell short of all 14 measured coefficients, typically by a third. Our checks add no k-points between the lines that a note describes, so a value can occasionally be off by several times what they show, above all where many bands cross near an edge, as in a supercell."}, "notes": ["Each mass is that of one parabolic band with as many electrons and the same conductivity or Seebeck coefficient.", "The values without an axis are for grains of all orientations side by side.", "While one sign of carrier conducts, the coefficient depends on how the relaxation time changes with energy, and not on its length. The second set of values has scattering in proportion to the density of states, which in doped crystals missed measurements by more, nearly always falling short, and sometimes had the wrong sign.", "Doping only moves the Fermi level in the static crystal's bands, which is crude at 10²¹ per cm³. Phonon drag and polarons are left out, and whether the crystal can be so doped or so heated isn't calculated.", "The remaining notes are on the crystal's structure and ground state.", "The gap in r²SCAN is typically 20 to 30% too narrow, by our tests."], "caution": "Some of these results are doubtful; see the notes after them.", "structure": {"cell": {"a": 5.052, "c": 11.87}, "sites": [["Ca", "2b", 0, 0, 0.25], ["Ca", "4f", "1/3", "2/3", 0.6029], ["B", "2c", "1/3", "2/3", 0.25], ["P", "2a", 0, 0, 0], ["O", "6h", 0.4895, 0.979, 0.25]], "relaxed_in": "r²SCAN", "starting_structure": "a calculated one, made by putting other elements into a structure from the Materials Project or the Crystallography Open Database and relaxing it with the learned potential PET-OMat"}, "values": {"net_doping_per_cm3": [1e+18, 1e+19, 1e+20, 1e+21], "seebeck_coefficient_microvolt_per_K": {"300 K": [-612, -414, -225, -83], "600 K": [-716, -518, -323, -149], "900 K": [-772, -574, -377, -190]}, "seebeck_coefficient_with_scattering_by_density_of_states_microvolt_per_K": {"300 K": [-552, -355, -168, -29], "600 K": [-643, -445, -250, -78], "900 K": [-703, -505, -308, -128]}, "seebeck_coefficient_by_axis_microvolt_per_K": {"a": {"300 K": [-614, -416, -227, -87], "600 K": [-719, -521, -326, -151], "900 K": [-773, -574, -377, -189]}, "c": {"300 K": [-600, -403, -212, -58], "600 K": [-696, -498, -303, -136], "900 K": [-768, -570, -374, -197]}}, "conductivity_over_relaxation_time_1e18_per_ohm_m_s": {"300 K": [0.029, 0.29, 2.9, 25], "600 K": [0.025, 0.25, 2.5, 22], "900 K": [0.021, 0.21, 2.0, 19]}, "conductivity_over_relaxation_time_by_axis_1e18_per_ohm_m_s": {"a": {"300 K": [0.037, 0.37, 3.7, 34], "600 K": [0.033, 0.33, 3.3, 29], "900 K": [0.028, 0.28, 2.7, 25]}, "c": {"300 K": [0.012, 0.12, 1.2, 8.5], "600 K": [0.0091, 0.091, 0.89, 6.9], "900 K": [0.0071, 0.071, 0.7, 6.1]}}, "fermi_level_above_the_conduction_band_bottom_eV": {"300 K": [-0.12, -0.06, 0.01, 0.13], "600 K": [-0.3, -0.18, -0.05, 0.1], "900 K": [-0.51, -0.33, -0.15, 0.05]}, "conductivity_mass_in_electron_masses": {"300 K": [0.97, 0.97, 0.98, 1.1], "600 K": [1.1, 1.1, 1.1, 1.3], "900 K": [1.4, 1.4, 1.4, 1.5]}, "seebeck_mass_in_electron_masses": {"300 K": [2.5, 2.5, 2.6, 2.9], "600 K": [2.8, 2.8, 2.8, 3.0], "900 K": [2.9, 2.9, 2.9, 2.9]}, "highest_power_factor_over_relaxation_time_1e10_W_per_m_K2_s": {"300 K": 18, "600 K": 49, "900 K": 67}, "doping_at_that_power_factor_per_cm3": {"300 K": 4e+20, "600 K": 1e+21, "900 K": 1e+21}, "seebeck_coefficient_at_that_power_factor_microvolt_per_K": {"300 K": -123, "600 K": -149, "900 K": -190}, "gap_of_these_bands_eV": 2.98}, "ground_state": {"method": "r²SCAN", "program": "dft", "energy_above_hull_meV_per_atom": 0, "magnetic_order": "none"}, "notes_on_the_results": {"notes": ["The bands have a gap of 2.98 eV, against a gap of 2.98 eV without spin–orbit coupling.", "Within 0.3 eV of their bottom, the conduction bands have minima at M (3 valleys), at Γ (one valley, 0.03 eV higher) and at Γ (one valley, shared by 2 bands, 0.27 eV higher). Valleys with a barrier of under 15 meV between them count as one. Where two bands cross, the interpolation can make the crossing look like a valley.", "The sums count the calculated bands' states within 1.2 eV of the band edges, with BoltzTraP2's limit on the Fermi function's argument (fd._FD_XMAX) set to 60. For the second set, our script finds the mean squared velocity at each energy in bins of 0.005 meV, on up to eight randomly shifted k-meshes.", "BoltzTraP2 interpolated the bands from 279 k-points that symmetry leaves distinct, and misses further points near the edges by about 1 meV. The crystal's lattice planes lie up to 11.9 Å apart, so each k-point near a band edge was put on a line of 16 across the zone, at right angles to those planes. As a check, the sums were repeated with lines of half as many, and with a Fourier series that is smoother from one line to the next, each time with other random shifts. That changes the given tables of Seebeck coefficients and conductivities by 3% or less, with a coefficient's size taken as at least 86 μV/K and at most 500.", "The highest power factor is sought among the dopings of 10¹⁷ to 10²¹ per cm³ that give the coefficient the carriers' own sign, and leave the Fermi level within 0.5 eV of the gap. At 600 and 900 K it is still rising at one of those limits."]}, "run_times": {"this_property": ["r²SCAN+SOC single point with band energies, 3 runs (16 atoms, 50 k-points): from 9 s (bands at 30 k-points) to 62 s (bands at 127 k-points) on 16 vCPUs, summing to 81 s.", "r²SCAN+SOC single point with band energies (16 atoms, 50 k-points, bands at 157 k-points): 11 min on 16 vCPUs (Intel Xeon).", "BoltzTraP2, band interpolation and Boltzmann transport, 3 runs (16 atoms, 12 bands): from 27 s (279 irreducible k-points) to 34 s (163 irreducible k-points) on 4 vCPUs (AMD EPYC), summing to 90 s.", "BoltzTraP2, band interpolation and search for valleys (16 atoms, 12 bands, 128 irreducible k-points): 3 s on 4 vCPUs (AMD EPYC).", "Together these used 3.3 vCPU-hours."]}}